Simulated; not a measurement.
{"formula": "SrAgZnAl2", "space_group": "Imm2", "property": "Bader charges", "method": {"name": "r²SCAN, with Bader's analysis of the density", "program": "our DFT code", "known_error": "In our tests on over 100 crystals, our DFT code's and VASP's mean charges of an element differed by 0.01 e in the median, and by about 0.3 e at most, in perchlorates, where our DFT code's match a calculation with all the electrons."}, "notes": ["A Bader charge is not an oxidation state: in a salt it's usually smaller, and in an alloy it also counts how the atoms share the space.", "Our own script averages the atoms' charges, and gives any maximum of the density on a bond between two like atoms of a non-metal or metalloid to those atoms.", "Electrons between the atoms, as in an electride, count as an atom's unless the density has a maximum there."], "values": {"mean_charges_e": {"Sr": 1.36, "Ag": -0.98, "Zn": -0.85, "Al": 0.23}, "mean_basin_volumes_Å3": {"Sr": 19.5, "Ag": 26.0, "Zn": 23.6, "Al": 19.3}}, "structure": {"cell": {"a": 4.443, "b": 4.424, "c": 10.959}, "sites": [["Sr", "2a", 0, 0, 0], ["Ag", "2b", 0, 0.5, 0.2506], ["Zn", "2a", 0, 0, 0.6145], ["Al", "2a", 0, 0, 0.3792], ["Al", "2b", 0, 0.5, 0.7443]], "relaxed_in": "r²SCAN", "starting_structure": "a calculated one from the Alexandria database"}, "ground_state": {"method": "r²SCAN", "program": "our DFT code", "energy_above_hull_meV_per_atom": 60, "magnetic_order": "none"}, "run_times": {"this_property": ["Our DFT code, r²SCAN single point with Bader charges (5 atoms, 864 k-points): 25 s on 4 vCPUs (AMD EPYC)."]}}